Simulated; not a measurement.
{"material": "amorphous Zn₇₀Ga₁₅Si₁₅ oxide", "family": "amorphous oxide semiconductors", "design": {"base": "Zn", "second": "Ga", "second_percent": 15, "third": "Si", "third_percent": 15, "fourth": null, "fourth_percent": 0}, "nominal_atomic_percent": {"Ga": 6.74, "O": 55.06, "Si": 6.74, "Zn": 31.46}, "method": "One cell of this glass, which learned potentials quenched from the melt and DFT then relaxed. One cell's values scatter about the glass's. Springs kept the hot anions from pairing. So fast a quench leaves more disorder than a real glass has, and the composition may really crystallise or unmix. VASP then calculated the cells in r²SCAN+rVV10 at one k-point, without spin. A cell counts as relaxed if no force is over 0.15 eV/Å. A learned potential proposes how the ions follow a strain or a field, and directions in which it slides are pinned. That can leave one cell's modulus a fifth too high. The moduli are Voigt's averages, an upper bound. Neighbours are counted within 1.32 times the cation's usual distance to its three nearest anions, and their means are over the cations. The mean bond length averages each kind of bond's median. The formation energy is from the elements' crystals and molecules, whose runs had their own cutoff and k-meshes, with no correction. The electrons' responses are plain r²SCAN's. ε∞ is from our DFT code, by perturbation theory on a 3×3×3 mesh, with the cells as VASP had relaxed them. The ions' part of κ is VASP's, with Born charges from a finite field at one k-point. The spectrum is VASP's, of independent electrons on a 3×3×3 mesh, with the empty bands raised by HSE06's shift. Tauc's line is fitted where α is 30,000 to 200,000 per cm, and no gap is given where it ends well below the cells' lowest transitions. The index is at 633 nm, from our DFT code's ε∞, with that spectrum's dispersion.", "check_against_measurements": {"summary": "Against measurements on dense films and bulk glasses of oxides and oxynitrides, this method's mean error, and its root-mean-square error in a change, were: density 1% low and 5% (45 cases); Young's modulus 18% low and 21% (29 cases); index 1% high and 3% (34 cases); dielectric constant κ 3% low and 37% (76 cases); Tauc gap 13% low and 23% (31 cases, and 1 with no value). Over amorphous materials of all sorts, they were 1% high and 2% for 50 bond lengths, and 1% high and 13% for 53 coordination numbers. No formation energy or thermal conductivity was compared. Those cases had ε∞ from VASP's finite field at one k-point, so the index and κ with our DFT code's ε∞ haven't been compared with measurements.", "properties": {"density": {"bar": "met", "least_change_taken_as_resolved": "12%"}, "Young's modulus": {"bar": "missed, with an error in a change of 21% (23% among films), against a bar of 11% and 64% for predicting no change", "least_change_taken_as_resolved": "26%"}, "refractive index": {"bar": "missed, with an error in a change of 4.1% among films, against a bar of 3.5% and 19% for predicting no change", "least_change_taken_as_resolved": "7%"}, "dielectric constant κ": {"bar": "missed, with an error in a change of 37% (45% among films), against a bar of 15% and 90% for predicting no change", "least_change_taken_as_resolved": "57%"}, "mean bond length": {"bar": "missed, with an error in a change of 2.7% among films, against a bar of 2% and 22% for predicting no change", "least_change_taken_as_resolved": "4%"}, "mean coordination number": {"bar": "missed, with an error in a change of 13% (15% among films), against a bar of 10% and 69% for predicting no change", "least_change_taken_as_resolved": "17%"}}}, "atoms_in_the_cell": {"Ga": 8, "O": 56, "Si": 6, "Zn": 32}, "density_g_per_cm3": 4.993, "youngs_modulus_gpa": 86.554, "mean_coordination": 4.174, "mean_bond_length_angstrom": 1.909, "formation_energy_ev_per_atom": -1.888, "static_dielectric_constant": 12.916, "refractive_index": 1.938, "bulk_modulus_gpa": 83.194, "shear_modulus_gpa": 32.622, "electronic_dielectric_constant": 3.621, "hse06_gap_between_levels_at_gamma_ev": 2.904, "failures": [], "structure_from_the_learned_potential": {"cubic_cell_side_angstrom": 10.772, "positions_angstrom": {"Ga": [[7.105, 2.817, 5.961], [1.697, 1.217, 4.586], [4.707, 2.237, 4.055], [7.074, 6.016, 6.48], [9.319, 6.492, 9.88], [1.746, 9.433, 6.804], [0.206, 5.256, 1.5], [5.103, 7.566, 2.488]], "O": [[8.593, 9.496, 2.129], [7.575, 7.413, 7.555], [0.999, 9.711, 8.576], [10.381, 1.646, 8.765], [9.114, 4.898, 9.039], [0.625, 4.086, 0.18], [3.939, 3.886, 4.064], [5.869, 4.449, 9.959], [10.433, 6.754, 0.604], [7.156, 4.246, 7.15], [3.373, 0.947, 3.798], [0.581, 0.335, 3.117], [0.813, 5.442, 7.538], [0.838, 10.751, 5.71], [6.234, 9.293, 10.291], [0.558, 7.927, 6.191], [6.846, 7.276, 3.006], [4.951, 9.404, 1.805], [10.107, 1.132, 0.915], [2.899, 5.77, 9.762], [9.701, 5.11, 2.87], [7.208, 4.192, 1.777], [2.624, 7.548, 7.461], [3.723, 7.914, 3.694], [2.394, 2.884, 9.052], [0.848, 9.586, 1.017], [5.416, 6.423, 5.79], [9.336, 9.797, 10.075], [2.088, 5.859, 5.372], [7.851, 6.94, 0.205], [3.625, 3.503, 1.139], [3.584, 9.16, 10.262], [3.89, 4.067, 7.252], [8.632, 2.245, 3.065], [8.772, 9.218, 5.023], [7.194, 3.877, 4.431], [5.543, 1.869, 5.628], [4.848, 6.354, 1.19], [10.276, 3.451, 5.941], [1.144, 2.906, 3.869], [8.325, 1.49, 6.15], [0.211, 7.864, 3.473], [4.218, 1.406, 7.991], [7.375, 1.925, 9.614], [1.87, 5.56, 2.3], [4.781, 0.68, 10.722], [5.198, 6.987, 8.82], [1.832, 1.062, 0.544], [10.113, 7.674, 8.732], [3.442, 9.668, 6.127], [5.787, 9.626, 4.706], [2.251, 2.302, 6.329], [5.971, 2.156, 2.694], [8.896, 6.095, 5.774], [6.294, 10.303, 7.61], [9.431, 9.879, 7.453]], "Si": [[4.878, 9.855, 0.23], [7.252, 3.122, 3.008], [1.501, 6.67, 6.714], [10.145, 9.301, 8.755], [0.666, 0.362, 1.487], [3.207, 2.608, 7.629]], "Zn": [[7.895, 8.948, 0.391], [10.07, 1.68, 6.929], [3.39, 7.56, 9.225], [1.395, 3.956, 5.663], [4.178, 5.021, 5.533], [7.873, 5.972, 2.038], [7.369, 8.98, 3.752], [2.53, 3.686, 2.761], [9.798, 6.561, 4.214], [9.202, 7.986, 6.626], [4.216, 10.006, 3.597], [8.941, 0.945, 9.82], [5.894, 0.934, 8.996], [2.012, 7.013, 3.627], [4.862, 0.199, 6.421], [8.843, 0.569, 2.319], [5.513, 3.744, 0.958], [7.508, 3.769, 9.124], [9.942, 3.37, 4.001], [3.185, 5.467, 0.826], [4.654, 8.176, 5.58], [9.625, 4.808, 7.171], [1.921, 10.049, 10.22], [10.316, 8.359, 1.68], [6.079, 6.404, 10.435], [0.509, 2.345, 10.228], [6.254, 8.537, 8.342], [7.825, 10.425, 6.377], [4.527, 5.102, 8.707], [10.584, 9.597, 4.462], [1.397, 4.711, 9.259], [3.408, 2.061, 10.644]]}}, "structure_relaxed_by_dft": {"cubic_cell_side_angstrom": 10.73, "positions_angstrom": {"Ga": [[7.099, 2.792, 5.93], [1.685, 1.239, 4.573], [4.689, 2.235, 4.016], [7.057, 5.991, 6.486], [9.283, 6.475, 9.814], [1.716, 9.427, 6.777], [0.196, 5.228, 1.49], [5.082, 7.537, 2.491]], "O": [[8.558, 9.445, 2.149], [7.59, 7.347, 7.616], [1.009, 9.709, 8.55], [10.312, 1.631, 8.702], [9.116, 4.848, 9.025], [0.629, 4.049, 0.184], [3.927, 3.887, 4.017], [5.836, 4.42, 9.908], [10.411, 6.734, 0.581], [7.158, 4.214, 7.134], [3.351, 0.948, 3.763], [0.569, 0.329, 3.124], [0.802, 5.426, 7.488], [0.761, 0.053, 5.73], [6.224, 9.284, 10.266], [0.557, 7.921, 6.162], [6.826, 7.232, 3.01], [4.933, 9.379, 1.825], [10.054, 1.129, 0.917], [2.872, 5.755, 9.704], [9.653, 5.098, 2.866], [7.22, 4.164, 1.731], [2.639, 7.534, 7.406], [3.7, 7.888, 3.702], [2.359, 2.881, 8.988], [0.867, 9.551, 1.024], [5.403, 6.412, 5.793], [9.305, 9.746, 10.062], [2.076, 5.844, 5.332], [7.824, 6.908, 0.203], [3.622, 3.488, 1.116], [3.585, 9.129, 10.233], [3.876, 4.053, 7.196], [8.6, 2.228, 3.077], [8.74, 9.152, 5.03], [7.15, 3.879, 4.403], [5.517, 1.868, 5.598], [4.828, 6.332, 1.184], [10.246, 3.389, 5.92], [1.131, 2.912, 3.83], [8.305, 1.455, 6.117], [0.21, 7.846, 3.463], [4.185, 1.388, 7.963], [7.319, 1.92, 9.635], [1.861, 5.542, 2.281], [4.753, 0.701, 10.7], [5.176, 6.958, 8.783], [1.825, 1.075, 0.55], [10.126, 7.654, 8.689], [3.385, 9.672, 6.049], [5.761, 9.59, 4.727], [2.251, 2.288, 6.268], [5.953, 2.151, 2.646], [8.866, 6.064, 5.761], [6.249, 10.258, 7.591], [9.393, 9.864, 7.439]], "Si": [[4.866, 9.836, 0.252], [7.234, 3.119, 2.98], [1.5, 6.655, 6.677], [10.118, 9.281, 8.737], [0.662, 0.37, 1.488], [3.189, 2.598, 7.577]], "Zn": [[7.861, 8.906, 0.42], [10.117, 1.513, 6.829], [3.371, 7.542, 9.189], [1.379, 3.959, 5.628], [4.175, 5.013, 5.482], [7.85, 5.948, 2.026], [7.334, 8.932, 3.765], [2.516, 3.66, 2.715], [9.748, 6.551, 4.2], [9.184, 7.939, 6.627], [4.169, 9.954, 3.616], [8.888, 0.935, 9.782], [5.858, 0.942, 8.961], [1.999, 6.988, 3.594], [4.844, 0.198, 6.375], [8.802, 0.558, 2.325], [5.52, 3.654, 0.927], [7.496, 3.75, 9.111], [9.899, 3.36, 3.995], [3.178, 5.441, 0.808], [4.599, 8.142, 5.597], [9.565, 4.716, 7.143], [1.937, 10.032, 10.187], [10.291, 8.323, 1.666], [6.055, 6.367, 10.397], [0.482, 2.335, 10.152], [6.246, 8.501, 8.335], [7.766, 10.365, 6.352], [4.502, 5.084, 8.655], [10.526, 9.58, 4.436], [1.357, 4.712, 9.216], [3.375, 2.074, 10.569]]}}, "run_times": ["r²SCAN response to a field in our DFT code, 4 runs (98 to 102 atoms): 24 to 27 s each on one H100."]}